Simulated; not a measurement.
{"formula": "Ga3AlO6", "space_group": "R-3", "property": "point defect", "of": {"defect": "Ho on Ga's site", "site": ["Ga", "6c", 0, 0, 0.1784]}, "method": {"name": "r²SCAN supercell at one k-point, searched from several starting structures in PBEsol, relaxed in VASP, given its energies by single points in our DFT code, corrected for its size, and set against HSE06's band edges, with VASP's changes of energy in a larger supercell of 220 atoms, with the 4f electrons of Ho held in the core, as many as Ho³⁺ has", "program": "VASP 6.6.1 for the supercells' structures, with our DFT code for their energies, our DFT code for the band edges and the permittivity, and pydefect 0.10.1 for the correction", "known_error": "This sort of defect wasn't checked systematically, but donors' levels deeper than 0.1 eV were 0.4 eV from measured ones on average, and anion vacancies' 0.6 eV; any level at which the 4f shell of Ho gains or loses an electron is missing, and so is any charge that needs one, and localised holes were up to 0.8 eV too deep; formation energies were 0.5 eV off for Schottky and Frenkel pairs, nearly all in halides, and a like calculation of neutral oxygen vacancies was 0.8 eV off; those tests had no larger supercell. All those tests but the oxygen vacancies' had VASP's energies for the supercells, and not our DFT code's. The cells weren't relaxed again in our DFT code, which would usually change the energies only slightly. A capture's relaxation and emission peak are more sensitive to that."}, "notes": ["The 4f electrons of Ho are held in the core, so any band edge, level or trapping that they would bring is left out.", "O₂ is taken as no richer than at 1000 K and 1 bar, and all else is at 0 K.", "An electron that might trap itself beside it wasn't sought. Only the nearest neighbours are listed, so longer bonds may be left out. An element's sites are numbered in the order in which the structure lists them. HSE06 often makes so wide a gap too narrow, by a few tenths of an eV or, in the widest, by over 2 eV, so levels may lie further from one edge or both than is given, and one just inside the true gap may be missed. The edges' error also passes into the formation energies of charged states, and of those with a shallow or localised carrier.", "The remaining notes are on the crystal's structure and ground state.", "The gap in r²SCAN is typically 20 to 30% too narrow, by our tests."], "structure": {"cell": {"a": 4.929, "c": 26.675}, "sites": [["Ga", "6c", 0, 0, 0.0737], ["Ga", "6c", 0, 0, 0.1784], ["Ga", "6c", 0, 0, 0.3213], ["Al", "6c", 0, 0, 0.4258], ["O", "18f", 0.001, 0.2994, 0.3759], ["O", "18f", 0.0109, 0.6955, 0.1246]], "relaxed_in": "r²SCAN", "starting_structure": "an ordered model of a disordered alloy, made by putting other elements into a structure from the Materials Project or the Crystallography Open Database and relaxing it with the learned potential PET-OMat"}, "values": {"host_band_gap_eV": 5.28, "stable_charges": [1, 0], "transition_levels": [{"charges": "+1/0", "above_valence_band_eV": 0.9, "below_conduction_band_eV": 4.37, "kind": "hole localised at the defect"}], "formation_energy_with_fermi_level_at_valence_band_top_eV": {"+2": 1.05, "+1": 0.71, "0": 1.61}, "formation_energy_with_fermi_level_in_mid_gap_eV": 1.61, "growth_for_these_energies": {"favours_the_defect": "most", "chemical_potentials_from_elements_at_0_K_eV": {"Ho": -8.64, "Ga": -3.57}, "in_equilibrium_with": ["the phases into which the crystal would decompose, in its place", "solid Ga₂O₃ from the Materials Project", "solid Ho₃Ga₅O₁₂ from the Materials Project"]}, "unpaired_electrons_outside_4f_shells": {"+1": 1, "0": 0}, "capture_of_a_carrier": {"charge_before": 1, "captures": "electron", "zero_phonon_line_eV": 4.37, "relaxation_energy_eV": 1.4, "mean_phonon_energy_meV": 59, "huang_rhys_factor": 23.9, "classical_barrier_to_nonradiative_capture_eV": 1.58, "emission_peak_if_radiative_eV": 2.97, "emission_width_at_300_K_eV": 0.75}}, "ground_state": {"method": "r²SCAN", "program": "our DFT code", "energy_above_hull_meV_per_atom": 21, "magnetic_order": "none"}, "notes_on_the_results": {"notes": ["Charges from +2 to −2 were calculated, in a supercell of 80 atoms whose images lie 9.9 Å apart. There, at one mean-value k-point, away from Γ, VASP relaxed 77 defect structures with PBEsol, and then, with r²SCAN, the best at each charge that the defect held. A relaxation stops, often at its first step in the second functional, once it is predicted to gain under 4 meV more in the first or 8 meV in the second, and that gain is counted. One that runs out of steps may have up to 50 meV left. The size correction (after Kumagai and Oba) uses a static permittivity of 11.5 to 16.3 by axis. Each of three sites of Ga had its own search through the charges. The numbers here are for the site Ga2, on which the defect costs least in r²SCAN, to within 0.1 eV, in mid-gap.", "Aligned by the mean electrostatic potential, HSE06's valence-band top lies 0.82 eV below r²SCAN's, and its conduction-band bottom 0.25 eV above r²SCAN's, whose gap is 4.21 eV with the supercell's settings. Unless it is said below, a deep level stays put while those edges move, so its depth changes by that edge's shift.", "The formation energies and levels are from single points in our DFT code with r²SCAN, at the same k-point, on the structures that VASP relaxed: the perfect cell's and the defect's at charges of +2, +1 and 0, and also as the trapped hole distorts it. The elements' energies are our DFT code's too, as the chemical potentials are. The structures, the spins, the orbitals that decide which states count, the changes in the larger supercell and the relaxation that follows a capture are VASP's. So are r²SCAN's own gap and band edges above, and the energy by which the perfect crystal traps a carrier, which therefore compares only roughly with the energies here. Any other structure's energy is VASP's, plus the two codes' difference at the nearest of those charges. Our DFT code holds the 4f electrons of Ho in the core too, with an f projector that was set by agreement with VASP.", "With r²SCAN, VASP also relaxed the states that are stable or nearly so in a larger supercell, of 220 atoms whose images lie 13.0 Å apart, and corrected them likewise. That changed their energies by +0.06 eV at +1 with the hole trapped and −0.04 eV at 0. The results include those changes, while the structures, the relaxation that follows a capture and any other state's energy are the first cell's. Counting from the valence-band top, the first cell alone gave (+1/0) at 1.01 eV. A still larger cell might move (+1/0) by up to as much again, either way.", "At the level (+1/0) the hole is localised on a single O (one with 1 Al and 3 Ga neighbours). Its energy is taken from the orbital that it empties, in the distorted cell with that orbital filled, since r²SCAN would spread it out, and moves with the valence-band top from r²SCAN to HSE06.", "At a charge of 0, it has 6 O at 2.10 to 2.30 Å, where Ga had 6 O at 1.92 to 2.10 Å. At a charge of +1 the defect has the localised hole. 67% of its orbital is on one O, with 17% in all on two more O nearby. The first O's bond to Al, of 1.84 Å, lengthens by 0.09 Å, and its 3 bonds to Ga, of 1.92 to 2.09 Å, lengthen by between 0.03 and 0.38 Å. The O moves 0.22 Å relative to those neighbours.", "At a charge of +2 it or the atoms near it can rearrange, but the best such structure that was found misses being stable by 0.34 eV where it comes nearest: it has 6 O at 2.04 to 2.39 Å, where Ga had 6 O at 1.92 to 2.10 Å, and lies 0.4 Å off the site, and one O atom has moved 0.9 Å off its site, and two O have formed a bond of 1.52 Å.", "These energies put the crystal 21 meV per atom above its competing phases of other formulas, which is within the functional's error, so it is taken as level with them, which narrows the chemical potentials' range or fixes them.", "At a charge of +1 the defect can capture an electron from the conduction-band bottom, which frees 4.37 eV. The atoms then move, by 2.8 amu^½ Å in mass-weighted distance, and give 1.40 eV to phonons, so the emission peaks at 2.97 eV. Of that relaxation, 0.39 eV is the correction for the cell's size, mostly for the ions' polarisation beyond it. The motion and its forces are only those within the cell. By the forces that set off that motion, the phonons' mean energy is 59 meV, and so the Huang–Rhys factor is 24. That makes the band 0.67 eV wide at half its height in the cold, and 0.75 eV at 300 K. The two states' parabolas cross 1.6 eV up, which is the classical barrier to capture without light. Any error in HSE06's gap passes into these energies. Stiff modes rule the phonons' mean energy, so the Huang–Rhys factor is a lower bound. This isn't the light of a transition within Ho's own d or f shells, which wasn't calculated. In our tests in GaN, this method's emission peaks were 0.15 to 0.9 eV too low.", "The levels on the other sites are only for information, and are from r²SCAN's energies in the first supercell, counted from HSE06's valence-band top. On Ga3 it costs 0.31 eV more in mid-gap, and has (+1/0) at 0.87 eV. On Ga1 it costs 0.49 eV more in mid-gap, and has (+1/0) at 0.99 eV.", "By this method a hole also traps itself in the perfect crystal, by 0.72 eV, so no more than the rest of its depth binds it to the defect."]}, "run_times": {"this_property": ["Our DFT code, r²SCAN single point, 2 runs: 4 s (20 atoms, 50 k-points) and 36 s (80 atoms, 1 k-point) on 4 vCPUs.", "Our DFT code, r²SCAN single point, 4 runs (80 atoms, 1 k-point): from 11 s to 21 s (spin-polarised, charged cell) on 16 vCPUs (Intel Xeon), summing to 57 s.", "Our DFT code, HSE06 single point with band energies (20 atoms, 32 k-points, bands at 2 k-points): 32 s on 16 vCPUs (AMD EPYC).", "Our DFT code, r²SCAN single point with band energies, 2 runs (20 atoms, 108 k-points): 10 s (bands at 4 k-points) and 22 s (bands at 14 k-points) on 4 vCPUs.", "Our DFT code, r²SCAN DFPT Γ-point phonons, permittivity and Born charges with their ground state (20 atoms, 50 k-points, further k-points of its own for the field's response): 22 s on 16 vCPUs (AMD EPYC).", "pydefect, finite-size charge corrections, 88 runs: 2 to 8 s each on 4 vCPUs, summing to 3.4 min.", "Its runs, timed or not, include those on the perfect crystal, and any on an element, but not those behind its hull of competing phases."]}}